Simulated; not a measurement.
{"formula": "CoPd2", "space_group": "I4/mmm", "property": "Bader charges", "method": {"name": "r²SCAN, with Bader's analysis of the density", "program": "our DFT code", "known_error": "In our tests on over 100 crystals, our DFT code's and VASP's mean charges of an element differed by 0.01 e in the median, and by about 0.3 e at most, in perchlorates, where our DFT code's match a calculation with all the electrons."}, "notes": ["A Bader charge is not an oxidation state: in a salt it's usually smaller, and in an alloy it also counts how the atoms share the space.", "Our own script averages the atoms' charges, and gives any maximum of the density on a bond between two like atoms of a non-metal or metalloid to those atoms.", "Electrons between the atoms, as in an electride, count as an atom's unless the density has a maximum there.", "The remaining notes are on the crystal's structure and ground state.", "r²SCAN can give a metal moments that are too large, or that the real one lacks, and can choose the wrong order."], "structure": {"cell": {"a": 2.705, "c": 11.303}, "sites": [["Co", "2a", 0, 0, 0], ["Pd", "4e", 0, 0, 0.3421]], "relaxed_in": "r²SCAN", "starting_structure": "a calculated one from the Alexandria database"}, "values": {"mean_charges_e": {"Co": 0.49, "Pd": -0.24}, "mean_basin_volumes_Å3": {"Co": 10.7, "Pd": 15.3}}, "ground_state": {"method": "r²SCAN", "program": "our DFT code", "energy_above_hull_meV_per_atom": 0, "magnetic_order": "ferromagnetic"}, "run_times": {"this_property": ["Our DFT code, r²SCAN single point with Bader charges (3 atoms, 5,400 k-points, spin-polarised): 56 s on 4 vCPUs (AMD EPYC)."]}}